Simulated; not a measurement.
{"formula": "Rb4PbP2Se8", "space_group": "Ibam", "property": "spin–orbit splittings at the band edges", "method": {"name": "r²SCAN with spin–orbit coupling", "program": "dft", "known_error": "In our tests on 11 semiconductors with no atom heavier than tellurium, r²SCAN's split-off energies were typically 5% under the measured ones (in Carrier and Wei, arXiv:cond-mat/0403409), while its gaps are usually too narrow, and its spin splittings have had only one test against measurement (Sakano et al., arXiv:1205.3005)."}, "notes": ["The bands, and so the gap, were made self-consistent with spin–orbit coupling, with no atom moved.", "The crystal has an inversion, which with time reversal keeps every level twofold, so no band's spins are split.", "Coordinates of k are in the reciprocal axes of the conventional cell.", "The remaining notes are on the crystal's structure and ground state.", "The gap in r²SCAN+rVV10 is typically 20 to 30% too narrow, by our tests.", "With spin–orbit coupling a gap in r²SCAN+rVV10 is usually too narrow, so it needn't be nearer the real one than the gap without."], "caution": "The crystal's structure or ground state is in some doubt; see the notes after the results.", "structure": {"cell": {"a": 9.321, "b": 18.923, "c": 10.439}, "sites": [["Rb", "8g", 0, 0.2364, 0.25], ["Rb", "8j", 0.1151, 0.4138, 0], ["Pb", "4a", 0, 0, 0.25], ["P", "8j", 0.2017, 0.1273, 0], ["Se", "8j", 0.0316, 0.8957, 0], ["Se", "8j", 0.245, 0.7403, 0], ["Se", "16k", 0.2078, 0.4236, 0.3275]], "relaxed_in": "r²SCAN+rVV10", "starting_structure": "a calculated one from the Materials Project"}, "values": {"r²SCAN_gap_without_the_coupling_eV": 2.15, "r²SCAN_gap_with_the_coupling_eV": 1.84, "valence_top_at": "near k = (0, 0.33, 0)", "conduction_bottom_at": "near k = (0.5, 0, 0)", "valence_spin_splitting_meV": 0, "valence_spin_splitting_coefficient_α_eV_Å": 0, "conduction_spin_splitting_meV": 0, "conduction_spin_splitting_coefficient_α_eV_Å": 0}, "measured": ["Measured on Rb4Pb(PSe4)2 (orthorhombic): band gap 2.22 eV."], "ground_state": {"method": "r²SCAN+rVV10", "program": "dft", "energy_above_hull_meV_per_atom": 0, "magnetic_order": "none"}, "notes_on_the_results": {"notes": ["Without the coupling, the conduction edge at the zone-boundary point k = (0.5, 0.5, 0) has three levels within 404 meV. With it, the second pair of levels there lies 404 meV higher than the first, and the third 690 meV higher. The closest fit to one threefold level has a split-off energy of 473 meV. That doesn't count as a value, since levels so far apart may be unrelated, and fit by chance.", "Without the coupling, the valence edge isn't a threefold level that lies clear of the other bands, so it gets no split-off energy.", "The remaining notes are on the crystal's structure and ground state.", "The ground state's band edges weren't searched for again with spin–orbit coupling, so its gap with that may be too wide."]}, "run_times": {"this_property": ["r²SCAN single point, 2 runs (30 atoms): 23 s (16 k-points) and 48 s (48 k-points) on 4 vCPUs.", "r²SCAN single point with band energies, 4 runs (30 atoms, 16 k-points): from 62 s (bands at 4 k-points) to 2.7 min (bands at 40 k-points) on 4 vCPUs, summing to 7.1 min.", "r²SCAN+SOC single point with band energies (30 atoms, 16 k-points, with a search for the band edges over many further k-points): 55 s on 16 vCPUs (AMD EPYC).", "Together these used 48 vCPU-minutes."]}}